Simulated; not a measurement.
{"formula": "SrFe3O(PO4)3", "space_group": "P2_1/m", "property": "surface energy and band edges", "of": {"face": "(1 0 -1)", "termination": "SrO, with P at 0.20 Å beneath it as cut"}, "method": {"name": "r²SCAN+U (U = 2.5 eV on Fe) on a slab, with HSE06 for the band edges that are marked so", "program": "dft", "known_error": "Magnets with a gap are untested, and on ten faces of other crystals ionisation energies were on average 0.8 eV too low in r²SCAN and 0.4 eV off in HSE06, and up to 1.7 and 1.1 too low. No slab in those tests had a U."}, "notes": ["The slab was started in the crystal's magnetic order, and no other was tried at the face.", "The band edges are the crystal's own, and leave out the face's states in the gap.", "The moments are sizes, for each element's outermost atoms, however deep those lie. Each is within a sphere whose radius is about 0.4 of its atom's shortest bond, so a change in that bond at the face changes the value by that alone.", "With a U, the d or f electrons at a face may have several states, and no other was sought.", "The slab is bare and stoichiometric. A learned potential (PET-OMat) chose its cut and starting positions, from which r²SCAN+U relaxed it, with its middle held. A reconstruction may have been missed.", "The remaining notes are on the crystal's structure and ground state.", "In our tests on oxides, the gap in r²SCAN with a U missed measured ones by 0.5 eV on average, and was about as often too wide as too narrow.", "r²SCAN+U can choose the wrong magnetic order, or give one to a crystal that really has none."], "caution": "Some of these results are doubtful; see the notes after them.", "values": {"surface_energy_J_per_m2": 2.02, "ionisation_energy_eV": 6.22, "electron_affinity_eV": 3.91, "ionisation_energy_hse06_eV": 6.99, "electron_affinity_hse06_eV": 3.68, "gap_at_face_eV": 1.63, "filled_surface_states_above_valence_top_eV": 0.69, "tensile_surface_stress_averaged_over_directions_N_per_m": 1.8, "outer_atoms_move_out_from_slab_middle_A": {"O": 0.12, "Sr": -0.24}, "moment_within_spheres_of_topmost_atoms_μB": {"Fe": 3.66}, "their_moment_within_spheres_in_the_crystal_μB": {"Fe": 3.94}}, "structure": {"cell": {"a": 7.594, "b": 6.377, "c": 10.347, "beta": 99.67}, "sites": [["Sr", "2e", 0.3326, 0.25, 0.7983], ["Fe", "2a", 0, 0, 0], ["Fe", "2e", 0.3474, 0.25, 0.1974], ["Fe", "2e", 0.7883, 0.25, 0.44], ["P", "2e", 0.2156, 0.25, 0.4807], ["P", "2e", 0.6857, 0.25, 0.1148], ["P", "2e", 0.7453, 0.25, 0.7626], ["O", "2e", 0.0236, 0.25, 0.4042], ["O", "2e", 0.1228, 0.25, 0.0904], ["O", "2e", 0.3475, 0.25, 0.3861], ["O", "2e", 0.494, 0.25, 0.0395], ["O", "2e", 0.6497, 0.25, 0.2584], ["O", "2e", 0.7973, 0.25, 0.6271], ["O", "2e", 0.9215, 0.25, 0.8662], ["O", "4f", 0.2097, 0.5527, 0.9097], ["O", "4f", 0.2467, 0.0594, 0.5745], ["O", "4f", 0.3686, 0.5613, 0.2119]], "relaxed_in": "r²SCAN+U (U = 2.5 eV on Fe)", "starting_structure": "a measured one from the Crystallography Open Database", "slab": {"atoms": 120, "thickness_A": 19.8, "surface_cell": {"a": 6.38, "b": 11.76, "gamma": 90.0}}}, "ground_state": {"method": "r²SCAN+U", "program": "dft", "energy_above_hull_meV_per_atom": 0, "magnetic_order": "ferrimagnetic", "kind_of_order_is_decided_in_this_method": false}, "notes_on_the_results": {"notes": ["Relaxing forms new P–O bonds of 1.64 Å in place of severed ones.", "It moves P atoms by up to 1.8 Å, so the values are of a face that has rearranged, and may no longer end as it was cut.", "The cut breaks 8.0 Sr–O (2.51 to 2.59 Å), 5.3 P–O (1.53 to 1.56 Å) and 2.7 Fe–O (1.88 Å) bonds per nm², besides 2.7 Sr–O (3.31 Å) contacts, for the two new faces together.", "Another cut of this face, which the learned potential puts about as low or lower, wasn't calculated to the end or failed a check.", "The remaining notes are on the crystal's structure and ground state.", "The magnetic order is undecided, since the lowest states are too close to rank with confidence."]}, "run_times": {"this_property": ["The learned potential PET-OMat, first guess at the structure, which DFT may not use (40 atoms): 13 s on 4 vCPUs (AMD EPYC).", "The learned potential PET-OMat, screening and relaxations of candidate slabs, 4 runs: from 2.8 min (at most 96 atoms, 1 face) to 10 min (at most 200 atoms, 6 faces) on 16 vCPUs (AMD EPYC), summing to 23 min.", "r²SCAN+U relaxation in a fixed cell, 6 runs (spin-polarised, cell with vacuum): from 82 s (80 atoms, 6 k-points, 6 steps) to 4.1 min (120 atoms, 9 k-points, 8 steps) on 16 vCPUs (AMD EPYC), summing to 14 min.", "r²SCAN+U single point, 16 runs (spin-polarised): from 24 s (40 atoms, 36 k-points) to 17 min (120 atoms, 45 k-points, cell with vacuum) on 16 vCPUs (AMD EPYC), summing to 41 min.", "r²SCAN+U single point with band energies, 4 runs (spin-polarised): from 15 s (40 atoms, 18 k-points, bands at 1 k-point) to 5.7 min (120 atoms, 12 k-points, bands at 16 k-points, cell with vacuum) on 16 vCPUs (AMD EPYC), summing to 16 min.", "HSE06 single point with band energies (40 atoms, 18 k-points, bands at 6 k-points, spin-polarised): 2.1 min on 16 vCPUs (AMD EPYC).", "HSE06 single point, 3 runs (80 atoms, 4 k-points, spin-polarised, cell with vacuum): 2.8 to 3.6 min each on 16 vCPUs (AMD EPYC), summing to 9.4 min.", "Together these used 28 vCPU-hours.", "These runs were for 4 cuts of its faces together."]}}